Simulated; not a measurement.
{"step": "CCHCHC(O)CHC* → CHCHC* + CCHCO*", "face": "Rh(111)", "about": "Part of a network of reactions for the thermal atomic layer deposition of Rh on itself. The slab was cut from the crystal at rev-vdW-DF2's lattice (a = 3.811 Å), and is 6.6 Å thick, with its lowest 50% of atoms held. In rev-vdW-DF2's tests of this slab with Cl, CO and an adatom, a finer k-mesh than the energies' moved an energy of adsorption by up to 0.01 eV (0.6%), a wider cell (where the site was the same) by 0.04 eV (2.1%), and more held layers by 0.06 eV (3.0%), where the percentages are of those energies' mean size. The clean slab has no moment in rev-vdW-DF2, but r²SCAN+rVV10 has a magnetic state that is 3 meV an atom lower, which isn't used.", "method": "Plane-wave PAW DFT in our DFT code. rev-vdW-DF2 made the structures and vibrations, from starts that learned potentials proposed, and r²SCAN+rVV10, optB88-vdW and RPBE are single points on those structures. optB88-vdW is close kin to rev-vdW-DF2, so their agreement shows little, and RPBE has no dispersion, so it binds large fragments too weakly. A star marks what is adsorbed. Each fragment is alone in its cell on a clean face, where a film that grows is crowded and rough. Energies are electronic, with no zero-point energy unless they say so. The slab is Rh64, with its lowest 32 atoms held, in a cell of 1.01 nm² by 25 Å, with a dipole correction. Its k-mesh is 2×2 shifted for structures and 3×3 shifted for energies, which are extrapolated from a Gaussian smearing of 0.2 eV. Each energy had a search for lower electronic states. rev-vdW-DF2's also tested for a magnet, and the other methods have spin only where it found one. Wavenumbers are with the slab held still, so by the reduced mass the stretch of a bond to one of its atoms is too low, by up to about half where that atom is much the lighter. Reactants and products are each at their lowest found, and apart, from runs that aren't among those timed here. Atoms count as bonded within 1.22 times the sum of their covalent radii plus 0.1 Å, and hollows of different stacking aren't told apart.", "search": "The learned potential PET-MAD began 18 scans and 40 guesses with the bonds half made, and refined the lowest, which it also tried at 24 other places. Another learned potential climbed from 32 copies of the lowest tops. DFT tried 1 of the lowest paths, and a lower one may exist. Moves between sites and conformers are taken to be faster than the step. One calculator jumped between all these structures, which is the likely cause of any warning on its trajectory's energy.", "known_errors": ["Against 15 barriers of small molecules on Ru, Rh, Ir and NiAl, derived from measurements (three are those of functionals that match molecular beams, one of them RPBE), the mean absolute error was 0.41 eV (46% of the mean size) in rev-vdW-DF2, 0.50 (55%) in r²SCAN+rVV10, 0.35 (39%) in optB88-vdW and 0.16 (18%) in RPBE. On average rev-vdW-DF2 put the 7 from the gas 0.56 eV (77%) too low, the 5 splittings on the surface 0.29 eV (31%) too low and the 3 recombinations 0.28 eV (22%) too high. In rev-vdW-DF2, 29 differences between them of over 0.2 eV (0.87 on average) were 58% off, and 86% had the right sign. So rev-vdW-DF2 missed our pass mark (0.2 eV and 25%, with differences under 50% off and 85% right in sign). RPBE met it. Trends between faces are barely tested. No measured case had a halogen, a precursor or a large ligand, or was on Mo or a silicide.", "A random 162 steps were searched again on PET-MAD alone, about three times as hard and from another seed. In rev-vdW-DF2 its top was over 0.1 eV lower (about 14% of a typical barrier) in 24, and that much higher in 11. Only 10 of the lower ones were converged saddles that lead to the products, and those were at most 0.5 eV lower.", "As a test of the program alone, VASP made r²SCAN+rVV10 single points on the same structures for 1099 steps of smaller fragments without spin. Its barriers differed from our DFT code's by a mean 0.004 eV (0.6% of their mean size), and by at most 0.03."], "outcome": "The top is a saddle that was converged on DFT's forces, with a negative curvature along its mode. DFT relaxations from its two sides gave the structures before and after it. Those could stop at 0.05 eV/Å, so either may be a shelf and no true minimum.", "top_above_the_reactants_eV": {"rev-vdW-DF2": 0.86, "r²SCAN+rVV10": 0.98, "optB88-vdW": 0.84, "RPBE": 0.66, "range": "0.32 eV, 38% of their mean size (0.14 eV without RPBE)"}, "reaction_energy_eV": {"rev-vdW-DF2": 0.11, "r²SCAN+rVV10": 0.06, "optB88-vdW": 0.14, "RPBE": 0.04, "range": "0.10 eV, of values near zero (0.08 eV without RPBE)", "signs": "agree"}, "rates": {"about": "By transition-state theory, at kT/h over the highest in free energy of the top and the two sides, with no tunnelling, diffusion or count of equivalent paths. Where two fragments meet, a constant is per site, and is to be multiplied by both coverages. The adsorbate's atoms vibrate harmonically on a rigid slab, with imaginary modes and those under 50 cm⁻¹ raised to that, which understates the entropy of what is loosely bound.", "°C": [200, 300, 400], "forward": {"rev-vdW-DF2_zero_point_change_to_the_top_eV": -0.05, "rev-vdW-DF2_prefactor_over_the_top_at_300_°C_per_s": "2.5e+13", "log10_rate_constant_per_s": {"rev-vdW-DF2": [4.8, 6.3, 7.4], "r²SCAN+rVV10": [3.4, 5.2, 6.5], "optB88-vdW": [5.0, 6.5, 7.6], "RPBE": [6.9, 8.1, 8.9], "range": [3.5, 2.9, 2.4], "range_without_RPBE": [1.6, 1.3, 1.1]}}, "backward": {"rev-vdW-DF2_zero_point_change_to_the_top_eV": 0.02, "rev-vdW-DF2_prefactor_over_the_top_at_300_°C_per_s": "1.2e+13", "log10_rate_constant_per_s": {"rev-vdW-DF2": [4.9, 6.4, 7.4], "r²SCAN+rVV10": [3.0, 4.8, 6.0], "optB88-vdW": [5.5, 6.8, 7.8], "RPBE": [6.4, 7.6, 8.4], "range": [3.4, 2.8, 2.4], "range_without_RPBE": [2.5, 2.0, 1.8]}}}, "in_rev-vdW-DF2": {"apart": {"CCHCHC(O)CHC*": "C to 3 Rh (×2); C to 1 Rh (×3); O to 1 Rh", "CHCHC*": "C to 3 Rh; C to 1 Rh; C to 2 Rh", "CCHCO*": "C to 3 Rh (×2); C to 1 Rh; O to 1 Rh"}, "along_the_path": {"before": {"eV_against_the_top_on_the_structures_mesh": -0.76, "parting_C4–C6_Å": 1.53, "bonded": "C to 3 Rh (×2); C to 1 Rh (×3)"}, "top": {"eV_against_the_top_on_the_structures_mesh": 0.0, "parting_C4–C6_Å": 1.93, "bonded": "C to 3 Rh (×2); C to 1 Rh (×3); C to 2 Rh"}, "after": {"eV_against_the_top_on_the_structures_mesh": -0.41, "parting_C4–C6_Å": 2.61, "bonded": "C to 3 Rh (×2); C to 1 Rh (×3); C to 2 Rh"}}, "at_the_top": {"bonds_to_the_slab_Å": {"C1–Rh(s)": [1.95, 1.97, 2.06], "C2–Rh(s)": [2.22], "C4–Rh(s)": [2.06, 2.42], "C6–Rh(s)": [2.28], "C8–Rh(s)": [2.23], "C10–Rh(s)": [1.96, 1.99, 2.02]}, "own_bonds_Å": {"C1–C2": 1.42, "C2–C4": 1.44, "C6–O7": 1.21, "C6–C8": 1.48, "C8–C10": 1.41}, "bader_charge_e": -0.84, "bader_charges_e": {"C1": -0.33, "C2": -0.04, "C4": -0.17, "C6": 0.89, "O7": -1.07, "C8": -0.06, "C10": -0.32}, "work_function_eV": {"clean": 5.43, "with_it": 5.15}, "d_band_centre_of_the_bonded_atoms_when_clean_eV": -1.77, "largest_move_of_a_slab_atom_Å": 0.23, "wavenumbers_cm-1": "421i 93 131 224 253 317 333 390 410 452 489 497 509 530 622 668 792 816 902 969 1060 1148 1153 1196 1308 1321 1632 3014 3030 3034", "structure_Å": "C1 0.00 0.00 1.30; C2 -1.07 0.22 2.20; H3 -1.02 0.94 3.02; C4 -2.30 -0.48 1.95; H5 -3.15 -0.18 2.57; C6 -2.36 -2.38 2.29; O7 -3.28 -2.59 3.06; C8 -1.17 -3.26 2.16; H9 -1.13 -4.07 2.90; C10 -0.11 -3.01 1.26; Rh(s) -1.46 0.85 0.12; Rh(s) 0.01 -1.50 0.02; Rh(s) 1.36 0.81 0.15; Rh(s) -2.78 -1.52 0.23; Rh(s) -1.45 -3.91 0.04; Rh(s) 1.30 -3.87 0.15"}}, "run_times": ["a search for a fragment's poses with the learned potential PET-MAD (74 atoms): 862 s on 16 vCPUs (Intel Xeon).", "a search for a step's saddles with the learned potential PET-MAD (74 atoms): 1,070 s on 16 vCPUs (Intel Xeon).", "rev-vdW-DF2 search for a saddle and its ends in our DFT code, with the learned potential PET-MAD choosing the steps (74 atoms): 321 s on 16 vCPUs (AMD EPYC).", "rev-vdW-DF2 relaxation of a slab in our DFT code (64 atoms): 27 s on 16 vCPUs (AMD EPYC).", "rev-vdW-DF2 single point on a slab in our DFT code, with a search for lower electronic states, 3 runs (64 to 74 atoms): 18 to 296 s each on 16 vCPUs (AMD EPYC).", "r²SCAN+rVV10 single point on a slab in our DFT code, with a search for lower electronic states, 2 runs (64 to 74 atoms): 101 to 200 s each on 16 vCPUs (AMD EPYC).", "optB88-vdW single point on a slab in our DFT code, with a search for lower electronic states, 2 runs (64 to 74 atoms): 40 to 55 s each on 16 vCPUs (AMD EPYC).", "RPBE single point on a slab in our DFT code, with a search for lower electronic states, 2 runs (64 to 74 atoms): 29 to 64 s each on 16 vCPUs (AMD EPYC).", "searches for saddles and their ends with a learned potential, and not DFT (74 atoms): 15 s on one shared H100.", "rev-vdW-DF2 force constants of an adsorbate by finite differences in our DFT code, 2 runs (74 atoms): 675 to 781 s each on 16 vCPUs (Intel Xeon)."]}